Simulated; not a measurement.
{"formula": "Tl2InPaF8", "space_group": "I-4m2", "property": "relaxed structure and formation energy", "method": {"name": "r²SCAN", "program": "dft", "known_error": "On compounds of Pa to Cm in our tests, with or without rVV10, it missed over 50 measured formation enthalpies by 0.07 to 0.08 eV per atom and 147 volumes by 2.2% on average. Its competing phases and elements may have used any of our builds. Put on one zero, their energies agreed within 0.13 meV per atom in nine of ten, but about one magnetic run in fifty ended in another state."}, "notes": ["A learned potential took the relaxation's first steps, and DFT finished it. No distortion of lower symmetry was looked for, except any that an order of spins or orbitals brings, so the crystal may be unstable against one.", "The values with spin–orbit coupling rest on a further run, with no atom moved. All the others leave it out. With Pa to Cm we haven't tested the coupling's effect on the formation energy against measurement, and it can differ much between functionals and between programs.", "The hull is built from a list of measured and predicted phases of these elements, in the same method. Most of those were relaxed by a learned potential and then loosely by DFT, which in a few left the potential's cell as it was.", "In our tests the cohesive energies of Th to Cm missed by up to 1 eV per atom.", "Without spin–orbit coupling, which lowers free atoms of Tl, Pb, Bi and Po, the cohesive energy is too high.", "A label such as Tl1 counts that element's sites, in the structure's order.", "Our list of phases has no other structure of this formula, so none was compared.", "Few compounds of Pa have been made, so a missing competing phase is likelier than usual.", "Protactinium has no stable isotope, so this crystal is radioactive.", "Where empty 5f levels set the gap, that in r²SCAN can be far narrower than a hybrid functional's, and we haven't tested it against measurement.", "With spin–orbit coupling a gap in r²SCAN is usually too narrow, so it needn't be nearer the real one than the gap without."], "structure": {"cell": {"a": 6.161, "c": 12.138}, "sites": [["Tl", "2a", 0, 0, 0], ["Tl", "2c", 0, 0.5, 0.25], ["In", "2b", 0, 0, 0.5], ["Pa", "2d", 0, 0.5, 0.75], ["F", "16j", 0.2068, 0.2913, 0.6443]], "relaxed_in": "r²SCAN", "before_relaxation": {"source": "a calculated one from the Alexandria database", "space_group": "I-4m2", "cell": {"a": 6.261, "c": 12.268}, "sites": [["Tl", "2a", 0, 0, 0], ["Tl", "2c", 0, 0.5, 0.25], ["In", "2b", 0, 0, 0.5], ["Pa", "2d", 0, 0.5, 0.75], ["F", "16j", 0.2052, 0.293, 0.6446]]}}, "values": {"formation_energy_eV_per_atom": -3.005, "energy_above_hull_meV_per_atom": 47, "cohesive_energy_eV_per_atom": 4.67, "band_gap_eV": 2.59, "gap_is_direct": false, "least_direct_gap_eV": 2.65, "density_g_per_cm3": 6.53, "volume_Å3_per_atom": 19.2, "magnetic_order": "none", "formation_energy_with_spin_orbit_eV_per_atom": -2.979, "band_gap_with_spin_orbit_eV": 2.33, "least_direct_gap_with_spin_orbit_eV": 2.39, "dimensions_of_bonding": 3, "is_polar": false, "nearest_neighbours_Å": {"Pa–F": 2.22, "In–F": 2.81, "Tl–F": 2.83}, "neighbours": {"Tl1": "8 F at 2.83 Å [distorted TlF₈ cube]", "Tl2": "8 F at 2.85 Å [distorted TlF₈ cube]", "In": "8 F at 2.81 Å [distorted InF₈ cube]", "Pa": "8 F at 2.22 Å [PaF₈ cube]", "F": "1 Pa at 2.22 Å, 1 In at 2.81 Å and 2 Tl at 2.83 and 2.85 Å"}, "lowest_mixture_of_other_formulas": [{"formula": "Tl2PaF7", "space_group": "C2/c", "share_of_atoms": 0.761, "formation_energy_eV_per_atom": -3.287, "structure_is_from": "Alexandria"}, {"formula": "TlIn2F7", "space_group": "Cmmm", "share_of_atoms": 0.145, "formation_energy_eV_per_atom": -2.666, "structure_is_from": "Alexandria"}, {"formula": "In", "share_of_atoms": 0.054}, {"formula": "Pa2F9", "space_group": "I-43m", "share_of_atoms": 0.04, "formation_energy_eV_per_atom": -4.128, "structure_is_by_analogy": true}], "energy_above_that_mixture_meV_per_atom": 47}, "notes_on_the_results": {"notes": ["Through its 8 F, each Tl shares edges with 4 Tl, 4 In and 4 Pa. Through its 8 F, In shares edges with 8 Tl and 4 Pa. Through its 8 F, Pa shares edges with 8 Tl and 4 In.", "The formation energy is relative to hcp Tl, tetragonal In, tetragonal Pa and F₂ molecules.", "No moments survive from a start with parallel spins.", "The band gap is indirect, from the zone-boundary point k = (0.5, 0.5, 0) to the zone-boundary point k = (0, 0, 1). The least direct gap lies at the zone-boundary point k = (0.5, 0.5, 0). Here k is in the reciprocal axes of the conventional cell."]}, "run_times": {"relaxation_and_ground_state": ["The learned potential PET-MAD, first guess at the structure, which DFT may not use (12 atoms): 12 s on 4 vCPUs (AMD EPYC).", "r²SCAN single point, 2 runs (12 atoms): 5 s (32 k-points) and 7 s (36 k-points, spin-polarised) on 4 vCPUs (AMD EPYC).", "r²SCAN relaxation (12 atoms, 36 k-points, 5 steps): 8 s on 4 vCPUs (AMD EPYC).", "r²SCAN relaxation (12 atoms, 200 k-points, 2 steps): 5 s on 16 vCPUs (AMD EPYC).", "r²SCAN single point with band energies, 3 runs (12 atoms, 36 k-points): from 8 s (bands at 19 k-points) to 15 s (bands at 50 k-points) on 4 vCPUs (AMD EPYC), summing to 35 s.", "r²SCAN+SOC single point with band energies, 2 runs (12 atoms, 32 k-points): 10 s (bands at 9 k-points) and 11 s (with a search for the band edges over many further k-points) on 16 vCPUs (Intel Xeon).", "Together these used 11 vCPU-minutes."]}}